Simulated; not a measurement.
{"formula": "Mn2Pd4GaSb", "space_group": "R-3m", "property": "relaxed structure and formation energy", "method": {"name": "r²SCAN", "program": "dft", "known_error": "On magnetic metals in our tests, it missed measured formation enthalpies by 0.08 eV per atom and volumes by 2% on average. Its competing phases and elements may have used any of our builds. Put on one zero, their energies agreed within 0.13 meV per atom in nine of ten, but about one magnetic run in fifty ended in another state."}, "notes": ["A learned potential took the relaxation's first steps, and DFT finished it. No distortion of lower symmetry was looked for, except any that an order of spins or orbitals brings, so the crystal may be unstable against one.", "The values with spin–orbit coupling rest on a further run, with no atom moved and the spins started along c. All the others leave it out.", "The hull is built from a list of measured and predicted phases of these elements, in the same method. Most of those were relaxed by a learned potential and then loosely by DFT, which in a few left the potential's cell as it was.", "In our tests the cohesive energies of 22 transition metals missed by 0.4 eV per atom on average, and a compound carries its elements' errors in proportion.", "The states at the Fermi level are averaged over about 0.1 eV.", "A label such as Pd1 counts that element's sites, in the structure's order.", "Our list of phases has no other structure of this formula, so none was compared.", "r²SCAN can give a metal moments that are too large, or that the real one lacks, and can choose the wrong order."], "values": {"formation_energy_eV_per_atom": -0.514, "energy_above_hull_meV_per_atom": 44, "cohesive_energy_eV_per_atom": 4.04, "band_gap_eV": 0.0, "states_at_fermi_level_per_eV_per_atom": 0.38, "unenhanced_sommerfeld_coefficient_mJ_per_K2_per_mol_of_atoms": 0.9, "density_g_per_cm3": 9.63, "volume_Å3_per_atom": 15.67, "magnetic_order": "ferromagnetic", "kind_of_order_is_decided_in_this_method": true, "net_moment_μB_per_formula_unit": 8.88, "formation_energy_with_spin_orbit_eV_per_atom": -0.508, "band_gap_with_spin_orbit_eV": 0.0, "states_at_fermi_level_with_spin_orbit_per_eV_per_atom": 0.38, "dimensions_of_bonding": 3, "is_polar": false, "nearest_neighbours_Å": {"Pd–Ga": 2.59, "Mn–Pd": 2.63, "Pd–Sb": 2.78}, "neighbours": {"Mn": "8 Pd at 2.63 to 2.93 Å, 3 Ga at 3.14 Å and 3 Sb at 3.17 Å", "Pd1": "1 Ga at 2.59 Å, 4 Mn (3 at 2.68 and 1 at 2.93 Å), 3 Sb at 2.78 Å and 3 Pd at 3.11 Å", "Pd2": "4 Mn (1 at 2.63 and 3 at 2.74 Å), 3 Ga at 2.70 Å, 1 Sb at 2.83 Å and 6 Pd (3 at 3.05 and 3 at 3.11 Å)", "Ga": "8 Pd (2 at 2.59 and 6 at 2.70 Å) and 6 Mn at 3.14 Å", "Sb": "8 Pd (6 at 2.78 and 2 at 2.83 Å) and 6 Mn at 3.17 Å"}, "lowest_mixture_of_other_formulas": [{"formula": "Pd2Ga", "space_group": "Pnma", "share_of_atoms": 0.375, "formation_energy_eV_per_atom": -0.645, "structure_is_from": "the Materials Project"}, {"formula": "MnPdSb", "space_group": "F-43m", "share_of_atoms": 0.375, "formation_energy_eV_per_atom": -0.478}, {"formula": "MnPd", "space_group": "P4/mmm", "share_of_atoms": 0.25, "formation_energy_eV_per_atom": -0.544, "structure_is_from": "the Materials Project"}], "energy_above_that_mixture_meV_per_atom": 44}, "structure": {"cell": {"a": 4.445, "c": 21.975}, "sites": [["Mn", "6c", 0, 0, 0.2513], ["Pd", "6c", 0, 0, 0.1178], ["Pd", "6c", 0, 0, 0.371], ["Ga", "3a", 0, 0, 0], ["Sb", "3b", 0, 0, 0.5]], "relaxed_in": "r²SCAN", "before_relaxation": {"source": "a calculated one, made by putting other elements into a structure from the Materials Project or the Crystallography Open Database and relaxing it with the learned potential PET-OMat", "space_group": "R-3m", "cell": {"a": 4.478, "c": 22.043}, "sites": [["Mn", "6c", 0, 0, 0.2514], ["Pd", "6c", 0, 0, 0.1187], ["Pd", "6c", 0, 0, 0.3717], ["Ga", "3a", 0, 0, 0], ["Sb", "3b", 0, 0, 0.5]]}}, "notes_on_the_results": {"notes": ["The formation energy is relative to antiferromagnetic δ-Mn (lower in r²SCAN than its usual form), fcc Pd (ferromagnetic in r²SCAN, unlike the real metal; the moments lower that metal by about 10 meV per Pd atom), α-Ga and rhombohedral Sb."]}, "run_times": {"relaxation_and_ground_state": ["r²SCAN single point, 2 runs (8 atoms, spin-polarised): 10 s (108 k-points) and 30 s (864 k-points) on 4 vCPUs (Intel Xeon 6975P-C).", "r²SCAN relaxation (8 atoms, 338 k-points, spin-polarised, 4 steps): 15 s on 4 vCPUs (Intel Xeon 6975P-C).", "r²SCAN relaxation (8 atoms, 864 k-points, spin-polarised, 4 steps): 18 s on 16 vCPUs (AMD EPYC).", "r²SCAN single point, 4 runs (spin-polarised, light settings): from 14 s (8 atoms, 256 k-points) to 27 s (16 atoms, 128 k-points) on 4 vCPUs (AMD EPYC), summing to 80 s.", "r²SCAN single point, 8 runs (spin-polarised): from 10 s (16 atoms, 128 k-points, light settings) to 81 s (32 atoms, 216 k-points) on 16 vCPUs (AMD EPYC), summing to 3.8 min.", "r²SCAN relaxation, 3 runs (spin-polarised): from 13 s (8 atoms, 338 k-points, 4 steps) to 2.1 min (32 atoms, 216 k-points, 5 steps) on 16 vCPUs (AMD EPYC), summing to 2.7 min.", "r²SCAN single point with band energies (8 atoms, 864 k-points, bands at 180 k-points, spin-polarised): 68 s on 16 vCPUs (Intel Xeon).", "r²SCAN single point with density of states (8 atoms, 196 k-points, 1,568-point k-mesh for the density of states, spin-polarised): 20 s on 4 vCPUs (AMD EPYC 9R45).", "r²SCAN+SOC single point with density of states (8 atoms, 196 k-points, 1,568-point k-mesh for the density of states): 1.8 min on 16 vCPUs (AMD EPYC).", "Together these used 2.8 vCPU-hours."]}}